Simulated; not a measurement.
{"formula": "LiLa2Rh4As3", "space_group": "P-4m2", "property": "optical response and colour of a metal", "method": {"name": "r²SCAN", "program": "dft", "known_error": "In our tests on 21 metals, its reflectance near 633 nm missed the measured one by 4 percentage points in the median, but by 19 to 28 in copper, TiN and AuAl₂, and in an earlier test by 38 in VN."}, "notes": ["The spectrum is that of independent particles, without local fields or spin–orbit coupling. The free electrons' damping isn't calculated, but taken as 0.1 eV. The transitions between bands are smeared by 0.1 eV, and their lifetimes, which would smooth peaks and dips, are left out.", "A reflectance is a flat surface's at normal incidence, and the colour is that of its mirror reflection in daylight. They and ε are means over polarisations. The film is free-standing and has that mean ε, and the sunlight is AM1.5G. The sphere is far smaller than the wavelength, and a value for a range is a mean over photon energy. The dip is the lowest clear local minimum from 390 to 750 nm, and its place is only rough.", "r²SCAN misplaces the f levels of La, so the transitions from or to them are unreliable.", "The lowest plasmon is taken as the first energy at which ε₁ rises through zero with an ε₂ under 2, or under 5 if that zero is sharp. The strongest peak of energy loss can lie far higher. Over 8 eV ε₁ often grazes zero, so the plasmon can be many eV wide, and another zero could have counted. Its energy hasn't been tested against measurement."], "values": {"unscreened_plasma_energy_of_free_electrons_eV": 2.55, "least_unscreened_plasma_energy_over_polarisations_eV": 1.86, "polarisation_of_plasmon_and_onset": "across c", "lowest_plasmon_eV": 14.45, "interband_onset_eV": null, "reflectance_percent": {"450 nm": 49, "550 nm": 45, "633 nm": 46, "650 nm": 45}, "permittivity_at_633_nm": {"ε1": 6.9, "ε2": 16}, "dip_in_reflectance": {"wavelength_nm": 550, "reflectance_percent": 45}, "interband_ε2": {"0.5 eV": 34, "0.75 eV": 35, "1 eV": 32, "1.25 eV": 28, "1.5 eV": 21, "2 eV": 16, "3 eV": 14, "5 eV": 8.1}, "colour_CIELAB": {"L*": 73, "a*": 3, "b*": -3, "C*": 4}, "sunlight_absorbed_by_an_opaque_piece_percent": 49, "daylight_through_a_10_nm_film_percent": 28, "width_of_hyperbolic_range_eV": 0.0, "absorption_of_a_small_sphere_in_water_um2_per_um3": {"400 to 700 nm": 14, "700 to 1350 nm": 5.6}, "mean_interband_ε2_from_800_to_2500_nm": 31}, "structure": {"cell": {"a": 4.162, "c": 10.434}, "sites": [["Li", "1a", 0, 0, 0], ["La", "2g", 0, 0.5, 0.2426], ["Rh", "1c", 0.5, 0.5, 0.5], ["Rh", "1d", 0, 0, 0.5], ["Rh", "2g", 0, 0.5, 0.866], ["As", "1b", 0.5, 0.5, 0], ["As", "2g", 0, 0.5, 0.6342]], "relaxed_in": "r²SCAN", "starting_structure": "a calculated one from the Alexandria database"}, "ground_state": {"method": "r²SCAN", "program": "dft", "energy_above_hull_meV_per_atom": 0, "magnetic_order": "none"}, "notes_on_the_results": {"notes": ["The free electrons' plasma energy is 2.55 eV (2.8 across c and 1.9 along c). The plasmon is given for light polarised across c, where the crystal conducts best. That polarisation's ε₁ first rises through zero at 0.54 eV, but with an ε₂ of 29 that is too damped to count as a plasmon. The lowest zero that is sharp, or has little loss, is the plasmon at 14.45 eV.", "For light polarised across c, the ε₂ of the transitions between bands is already over 1 at 0.3 eV, the lowest energy that is looked at, so no onset is given. A clear window, in which it stays under 1 just above the plasmon, is looked for only where the plasmon lies under 5 eV.", "The absorption of a small sphere of it in water has no strong, clear peak between 0.5 and 5 eV, but rises to 52 μm² per μm³ by 5 eV. The sphere's plasmon needs ε₁ near −3.5 and a small ε₂.", "From 4.73 eV to 6.10 eV, ε₁ is negative for one polarisation and positive for another, and that is the widest of several such stretches. But to count as hyperbolic it has to be larger in size than ε₂ in both, and no such range is 0.05 eV wide. Within that stretch it comes nearest at 5.89 eV, where ε is 0.78 + 6.2i across c and −0.78 + 6.2i along c."]}, "run_times": {"this_property": ["r²SCAN single point with independent-particle optics (10 atoms, 384 k-points, 192-point k-mesh for the optics, 168 bands, k·p interpolation between the k-points): 2.6 min on 4 vCPUs (Intel Xeon)."]}}